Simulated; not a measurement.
{"title": "SiF₂ leaving (*Si)SiF₃, on Si(111), with one H on each top Si atom", "sort": "elimination of a divalent product", "process": "chemical etching, by neutral molecules or atoms in a vacuum, with no ions, light or solvent", "equation": "(*Si)SiF₃ → *SiF + SiF₂(g)", "notation": "A star marks an atom that is bound to the rest of the solid, a dot a dangling bond, and (g) one molecule or atom in the gas.", "surface": "Si(111), with one H on each top Si atom. In place of one H, a further Si atom with F, F and F was bound to the surface.", "series": [{"series": "A surface atom hands back one end group and leaves with two (the surface: Si(111), with one H on each top Si atom; the site: 1; the atom's bonds to the solid: 1; the added atom: Si; the group that moves: F)", "what_changes": "the atom's end groups", "here": "F₃"}, {"series": "A surface atom hands back one end group and leaves with two (the surface: Si(111), with one H on each top Si atom; the site: 1; the atom's end groups: X₃; the atom's bonds to the solid: 1; the added atom: Si; the group that moves: X)", "what_changes": "the halogen X", "here": "F"}], "method": {"slab": "The slab was cut from the bulk crystal, with 3 bilayers and an H-capped back. The lowest bilayer and its H are held. For this record DFT relaxed all but the 27 held atoms of the slab's 75 (Si₅₅H₁₇F₃), in a periodic cell of 11.53 by 11.53 Å at 120° (1.15 nm²) that is 27.5 Å high.", "dft": "Plane-wave PAW DFT, with a cutoff of 570 eV (around which the plane waves fade out), a 2×2 mesh of k-points shifted from Γ by 0.5 and 0.5 of a step, Gaussian smearing of 0.01 eV and a dipole correction. Each gas is one molecule in a box, at the same cutoff. Structures were converged on r²SCAN+rVV10's own forces, to 0.03 eV/Å unless a doubt says otherwise, by our optimiser, in which a learned potential only chooses the next point. Each energy is then a single point with a search for lower electronic states, magnetic ones included. The values in HSE06-D3(BJ), rev-vdW-DF2, RPBE and ωB97M-V are such single points on r²SCAN+rVV10's structures, and not those methods' own minima or saddles. RPBE has no dispersion term, so can put a state that dispersion binds, as it does a large adsorbed molecule, far too high.", "search": "Paths were searched with the potential PET-MAD (PET-MAD-S 1.6, learned from r²SCAN without spin), with D3(BJ) added. From 3 choices of reacting atoms it relaxed 112 poses with the bonds half made, tried to climb from 16 of them to saddles, and drove the bonds from 10 other starts, and found 24 paths, repeats included. 6 of the lowest paths were then tried in DFT. The record gives the lowest, preferring those without side reactions. Each saddle has a negative curvature in DFT, and was followed down on both sides. A lower path, or another reaction altogether, may exist. Beside those counts, a second search from 30 new starts, with another learned potential, offered DFT two further paths. The lowest product was also sought by a second search, from new starts.", "clusters": "A value “on a cluster” is the slab's in ωB97M-V, plus the named method's less ωB97M-V's on H9F3Si5, which is cut from each structure around the reacting atoms, with H on its 9 cut bonds. A gas is its own cluster. Those runs are the DFT code's, all-electron and scalar-relativistic, with the functionals in x2c-TZVPPall with added diffuse functions, and with no counterpoise correction. CCSD(T) is on restricted Hartree–Fock orbitals, with a frozen core and frozen natural orbitals, in x2c-TZVPPall, and MP2 adds the step to x2c-QZVPPall with diffuse functions, without extrapolating. Whatever the cluster leaves out, such as most of a molecule's binding by dispersion, stays the hybrid's. As a test of the cut, the change from r²SCAN+rVV10 to ωB97M-V in the barrier differs by 0.02 eV between cluster and slab, or 1% of that value.", "zero_point_terms": "They are harmonic, from the vibrations of 8 atoms at and around the reacting bonds, with all the others held.", "warnings": "The optimiser's points go through the program's interface for dynamics, which can warn of a trajectory's energy whenever the search jumps to an unrelated structure. A real change of electronic state at a given structure shows against its single point, and is then listed as a doubt."}, "known_errors": ["Against seven measured activation energies of eliminations from silanes, halodisilanes and germanes in the gas, r²SCAN+rVV10 with zero-point terms was off by 0.18 eV on average (8%), and missed our mark on the changes between like reactions (0.28 eV off, or about 100% of their mean size). On those molecules ωB97M-V (7%) and CCSD(T) (5%) met our marks. Taking SiF₂, SiCl₂, GeCl₂ or GeBr₂ out of a whole dimer on a perfect (100) terrace needed about twice the energy that their measured desorption temperatures imply (2.1 eV or 93% more, for an assumed prefactor of 10¹⁴ per second), which missed our mark, so a real face probably loses them by another route.", "In a random 44 steps with a whole barrier, a harder search from another seed moved that by a mean 0.04 eV (3%), and lowered no highest saddle by over 0.05 eV, but in two it found only a barrier 0.3 or 0.5 eV (5 or 48%) higher. Of eight with a partial or stray path, it lowered one by 1.05 eV (75% of those barriers' mean). Of 11 with no barrier, it gave a saddle in one. ", "Energies are electronic ones, extrapolated to no smearing, with no zero-point, thermal or entropy terms and no spin–orbit coupling. They hold for this slab and coverage, and the slab's size wasn't varied for this case."], "reacting_bonds": {"mechanism_searched": "The reacting Si atom hands F to the Si atom below it, and leaves.", "site_and_mechanism": "directly", "bonds_to_form": ["Si46–F75"], "bonds_to_break": ["Si72–F75", "Si72–Si46"]}, "outcome": "One saddle was found on the path. The step's largest rise is from the surface before the step to the products apart.", "values": [{"quantity": "barrier", "definition": "The energy of the saddle less that of the surface before the step. The path itself starts 0.03 eV above the latter, and no barrier between those two was calculated.", "eV": {"r²SCAN+rVV10": 2.25, "CCSD(T) on a cluster": 2.38, "HSE06-D3(BJ)": 2.29, "rev-vdW-DF2": 2.0, "RPBE": 2.11, "ωB97M-V": 2.13}, "agreement": "The slab's 4 methods with dispersion span 0.29 eV, or 13% of r²SCAN+rVV10's value.", "zero_point_term_to_add_eV": {"r²SCAN+rVV10": -0.06}}, {"quantity": "reverse barrier", "definition": "The energy of the saddle less that of the path's end.", "eV": {"r²SCAN+rVV10": 0.14, "CCSD(T) on a cluster": 0.39, "HSE06-D3(BJ)": 0.23, "rev-vdW-DF2": 0.25, "RPBE": 0.41, "ωB97M-V": 0.37}, "agreement": "The slab's 4 methods with dispersion span 0.23 eV, or 164% of r²SCAN+rVV10's value.", "zero_point_term_to_add_eV": {"r²SCAN+rVV10": 0.0}}, {"quantity": "largest rise", "definition": "Each method's own largest rise from one state to a later one, between the reactants and the products, among the states that it calculated. In r²SCAN+rVV10 it's from the surface before the step to the products apart.", "eV": {"r²SCAN+rVV10": 2.39, "CCSD(T) on a cluster": 2.38, "HSE06-D3(BJ)": 2.41, "rev-vdW-DF2": 2.0, "RPBE": 2.11, "ωB97M-V": 2.13}, "agreement": "The slab's 4 methods with dispersion span 0.41 eV, or 17% of r²SCAN+rVV10's value.", "zero_point_term_to_add_eV": {"r²SCAN+rVV10": -0.08}}, {"quantity": "reaction energy", "definition": "The energy of the products apart less that of the surface before the step. It's negative where the step releases energy. The surface after was relaxed from this path's end, and may not be in its lowest form.", "eV": {"r²SCAN+rVV10": 2.39, "CCSD(T) on a cluster": 2.22, "HSE06-D3(BJ)": 2.41, "rev-vdW-DF2": 1.98, "RPBE": 1.62, "ωB97M-V": 2.03}, "agreement": "The slab's 4 methods with dispersion agree on the sign, and span 0.43 eV, or 18% of r²SCAN+rVV10's value. RPBE, without dispersion, has the same sign as r²SCAN+rVV10.", "zero_point_term_to_add_eV": {"r²SCAN+rVV10": -0.08}}, {"quantity": "reaction energy before anything leaves", "definition": "The energy of the path's end less that of the surface before the step.", "eV": {"r²SCAN+rVV10": 2.12, "CCSD(T) on a cluster": 1.98, "HSE06-D3(BJ)": 2.06, "rev-vdW-DF2": 1.75, "RPBE": 1.7, "ωB97M-V": 1.76}, "agreement": "The slab's 4 methods with dispersion agree on the sign, and span 0.37 eV, or 17% of r²SCAN+rVV10's value. RPBE, without dispersion, has the same sign as r²SCAN+rVV10.", "zero_point_term_to_add_eV": {"r²SCAN+rVV10": -0.06}}, {"quantity": "desorption energy of what leaves", "definition": "The energy of the products apart less that of the path's end. It includes the surface's relaxation afterwards, and no barrier to it was searched for.", "eV": {"r²SCAN+rVV10": 0.27, "CCSD(T) on a cluster": 0.24, "HSE06-D3(BJ)": 0.35, "rev-vdW-DF2": 0.23, "RPBE": -0.08, "ωB97M-V": 0.27}, "agreement": "The slab's 4 methods with dispersion agree on the sign, and span 0.12 eV, or 44% of r²SCAN+rVV10's value. RPBE, without dispersion, has the opposite sign to r²SCAN+rVV10.", "zero_point_term_to_add_eV": {"r²SCAN+rVV10": -0.02}}], "rate_constants": {"about": "log₁₀ of rates in s⁻¹ over one saddle at one site, by harmonic transition-state theory. Each takes its method's energies, and r²SCAN+rVV10's quantum vibrations of the atoms that the zero-point terms cover, with those under 50 cm⁻¹ raised to that. The spread is that of the methods with dispersion. It isn't the whole error, since tunnelling, other paths, anharmonic motion and the other atoms' entropy are left out. None is given where a barrier is too low for the theory, or from a molecule that the method binds by under 3kT. They haven't been checked against measurements, and aren't rates of growth or etching.", "tables": [{"of": "From the surface before the step over the saddle. The products lie above this saddle, so the whole step can be far slower.", "rates": [{"celsius": 25, "log10_per_second": {"r²SCAN+rVV10": -24.4, "CCSD(T) on a cluster": -26.4, "HSE06-D3(BJ)": -24.9, "rev-vdW-DF2": -20.0, "RPBE": -21.9, "ωB97M-V": -22.3}, "spread_in_decades": 6.4}, {"celsius": 250, "log10_per_second": {"r²SCAN+rVV10": -8.2, "CCSD(T) on a cluster": -9.4, "HSE06-D3(BJ)": -8.5, "rev-vdW-DF2": -5.7, "RPBE": -6.8, "ωB97M-V": -7.0}, "spread_in_decades": 3.7}, {"celsius": 600, "log10_per_second": {"r²SCAN+rVV10": 0.4, "CCSD(T) on a cluster": -0.3, "HSE06-D3(BJ)": 0.3, "rev-vdW-DF2": 1.9, "RPBE": 1.3, "ωB97M-V": 1.1}, "spread_in_decades": 2.2}]}, {"of": "Backwards from the path's end over the saddle.", "rates": [{"celsius": 25, "log10_per_second": {"r²SCAN+rVV10": 9.5, "CCSD(T) on a cluster": 5.2, "HSE06-D3(BJ)": 8.0, "rev-vdW-DF2": 7.6, "RPBE": null, "ωB97M-V": 5.5}, "spread_in_decades": 4.3}, {"celsius": 250, "log10_per_second": {"r²SCAN+rVV10": 10.5, "CCSD(T) on a cluster": 8.0, "HSE06-D3(BJ)": 9.6, "rev-vdW-DF2": 9.4, "RPBE": null, "ωB97M-V": 8.2}, "spread_in_decades": 2.5}, {"celsius": 600, "log10_per_second": {"r²SCAN+rVV10": 11.0, "CCSD(T) on a cluster": null, "HSE06-D3(BJ)": 10.5, "rev-vdW-DF2": null, "RPBE": null, "ωB97M-V": 9.7}}]}]}, "notes": ["A separate search over sites and conformers found no product of this equation alone that lies more than 0.05 eV below this path's."], "states": {"about": "All of these are r²SCAN+rVV10's, unless a key names another method. An atom's number is its place in the cell, and a bonded neighbour is any atom within about 1.3 times the sum of the covalent radii, which at a saddle can be a mere contact. Energies count from the surface before the step, with any arriving gas far away. An imaginary wavenumber is from DFT's curvature along a direction that the optimiser's model gave, so its size is a lower limit. Bader's charges are left out where their basins were doubtful, and on a slab with covalent bonds between like atoms, where their signs can mislead. Löwdin's are on another scale, and are too positive by the electrons that their orbitals miss, as their mean shows. A slab's gap and edges are those of the whole thin slab at its k-points, surface states and underside included, so they aren't the material's own. Those points omit Γ, so they can overstate even the slab's gap, and serve only to compare states. Where a molecule has no bound empty level, its LUMO is a state of its box. The dipole is the whole cell's, and is positive where its positive end is on top.", "in_order": [{"state": "the surface before the step", "is": "a minimum", "energy_eV": 0.0, "lengths_Å": {"Si46–F75": 3.26, "Si72–F75": 1.58, "Si72–Si46": 2.32}, "bonded_neighbours_Å": {"Si46": "Si72 2.32, Si37 2.35, Si45 2.35, Si43 2.35", "Si72": "F75 1.58, F73 1.58, F74 1.58, Si46 2.32", "F75": "Si72 1.58"}, "loewdin_charges_e": {"Si46": -0.08, "Si72": 1.71, "F75": -0.47, "mean of all atoms": 0.04}, "gap_eV": {"r²SCAN+rVV10": 1.42, "HSE06-D3(BJ)": 1.85}, "band_edges_from_the_vacuum_eV": {"r²SCAN+rVV10": {"highest_filled": -5.47, "lowest_empty": -4.05}, "HSE06-D3(BJ)": {"highest_filled": -5.73, "lowest_empty": -3.88}}, "dipole_e_Å": -0.27}, {"state": "the path's start", "is": "a minimum", "energy_eV": 0.03, "lengths_Å": {"Si46–F75": 3.27, "Si72–F75": 1.58, "Si72–Si46": 2.33}}, {"state": "the saddle", "is": "a saddle", "energy_eV": 2.25, "lengths_Å": {"Si46–F75": 1.86, "Si72–F75": 1.85, "Si72–Si46": 2.6}, "angles_deg": {"Si72–F75–Si46": 89, "Si72–Si46–F75": 45}, "imaginary_wavenumber_per_cm": 152, "bonded_neighbours_Å": {"Si46": "F75 1.86, Si45 2.34, Si43 2.34, Si37 2.36", "Si72": "F73 1.60, F74 1.60, F75 1.85", "F75": "Si72 1.85, Si46 1.86"}, "loewdin_charges_e": {"Si46": 0.39, "Si72": 1.26, "F75": -0.43, "mean of all atoms": 0.04}, "gap_eV": {"r²SCAN+rVV10": 1.43, "HSE06-D3(BJ)": 1.86}, "dipole_e_Å": -0.32}, {"state": "the path's end", "is": "a minimum", "energy_eV": 2.12, "lengths_Å": {"Si46–F75": 1.65, "Si72–F75": 2.4, "Si72–Si46": 3.78}, "bonded_neighbours_Å": {"Si46": "F75 1.65, Si37 2.34, Si45 2.34, Si43 2.35", "Si72": "F73 1.60, F74 1.60", "F75": "Si46 1.65"}, "loewdin_charges_e": {"Si46": 0.64, "Si72": 1.06, "F75": -0.45, "mean of all atoms": 0.04}, "gap_eV": {"r²SCAN+rVV10": 1.41, "HSE06-D3(BJ)": 1.83}, "dipole_e_Å": -0.39}, {"state": "the surface after the step", "is": "a minimum", "lengths_Å": {"Si46–F75": 1.62}, "bonded_neighbours_Å": {"Si46": "F75 1.62, Si37 2.35, Si45 2.35, Si43 2.35", "F75": "Si46 1.62"}, "loewdin_charges_e": {"Si46": 0.7, "F75": -0.48, "mean of all atoms": 0.04}, "gap_eV": {"r²SCAN+rVV10": 1.41, "HSE06-D3(BJ)": 1.84}, "band_edges_from_the_vacuum_eV": {"r²SCAN+rVV10": {"highest_filled": -5.24, "lowest_empty": -3.82}, "HSE06-D3(BJ)": {"highest_filled": -5.48, "lowest_empty": -3.64}}, "dipole_e_Å": -0.13}, {"state": "the leaving gas", "is": "a molecule of SiF₂", "bonded_neighbours_Å": {"Si72": "F73 1.60, F74 1.60"}, "loewdin_charges_e": {"Si72": 1.11, "mean of all atoms": 0.06}, "homo_lumo_gap_eV": {"r²SCAN+rVV10": 4.47, "HSE06-D3(BJ)": 5.39}}]}, "structures": {"about": "Positions in Å of the reacting groups and the atoms that hold them, with the vacuum along +z. The minima and saddles are r²SCAN+rVV10's. The slab is periodic in its plane, so two bonded atoms may be printed a cell apart.", "the path's start": "Si37 5.78 5.55 13.77; Si43 1.91 5.55 13.77; Si45 3.85 2.21 13.77; Si46 3.85 4.44 14.50; Si72 3.85 4.44 16.83; F73 2.57 5.16 17.43; F74 3.87 2.98 17.43; F75 5.11 5.19 17.42", "the saddle": "Si37 5.76 5.54 13.74; Si43 1.90 5.56 13.78; Si45 3.84 2.19 13.78; Si46 3.83 4.42 14.49; Si72 2.82 3.83 16.81; F73 2.30 4.98 17.79; F74 3.56 2.81 17.79; F75 4.34 4.72 16.25", "the path's end": "Si37 5.79 5.56 13.75; Si43 1.91 5.55 13.77; Si45 3.85 2.20 13.77; Si46 3.86 4.44 14.46; Si72 2.58 3.67 17.93; F73 2.77 5.14 18.52; F74 3.94 2.97 18.42; F75 3.91 4.48 16.11"}, "run_times": ["relaxations with the learned potential PET-MAD and D3(BJ) (75 atoms): 60 s on 8 vCPUs (AMD EPYC).", "r²SCAN+rVV10 relaxation, with the learned potential PET-MAD choosing the steps, 6 runs (72 to 75 atoms): 26 to 77 s each on 16 vCPUs (AMD EPYC, Intel Xeon).", "r²SCAN+rVV10 single point, with a search for lower electronic states, 9 runs (72 to 75 atoms): 44 to 90 s each on 16 vCPUs (AMD EPYC, Intel Xeon).", "search for the step's paths with the learned potential PET-MAD and D3(BJ) (75 atoms): 462 s on 16 vCPUs (Intel Xeon).", "starts for a second search with the learned potential PET-MAD and D3(BJ) (75 atoms): 158 s on 8 vCPUs (AMD EPYC).", "searches for saddles and their ends with a learned potential, and not DFT (75 atoms): 13 s on one shared H100.", "single points on a second search's paths with the learned potential PET-MAD and D3(BJ) (75 atoms): 25 s on 4 vCPUs (Intel Xeon).", "r²SCAN+rVV10 search for saddles and their ends in the DFT code, with the learned potential PET-MAD choosing the steps (75 atoms): 759 s on 16 vCPUs (AMD EPYC).", "search for the lowest product with the learned potential PET-MAD and D3(BJ) (75 atoms): 66 s on 16 vCPUs (AMD EPYC).", "first guesses at the step's saddles with the learned potential PET-MAD and D3(BJ) (75 atoms): 224 s on 16 vCPUs (AMD EPYC).", "relaxations with a learned potential, and not DFT (72 atoms): 8 s on one shared H100.", "checks of the proposed structures with the learned potential PET-MAD and D3(BJ) (75 atoms): 23 s on 8 vCPUs (AMD EPYC).", "r²SCAN+rVV10 relaxation of a molecule in the DFT code, with the learned potential PET-MAD choosing the steps (3 atoms): 19 s on 8 vCPUs (AMD EPYC).", "r²SCAN+rVV10 single point of a molecule in the DFT code, with a search for lower electronic states (3 atoms): 23 s on 8 vCPUs (AMD EPYC).", "rev-vdW-DF2 single point of a molecule in the DFT code, with a search for lower electronic states (3 atoms): 33 s on 8 vCPUs (AMD EPYC).", "RPBE single point of a molecule in the DFT code, with a search for lower electronic states (3 atoms): 10 s on 8 vCPUs (AMD EPYC).", "HSE06-D3(BJ) single point of a molecule in the DFT code, with a search for lower electronic states (3 atoms): 23 s on 8 vCPUs (AMD EPYC).", "ωB97M-V single point of a molecule in the DFT code, with a search for lower electronic states (3 atoms): 32 s on 8 vCPUs (AMD EPYC).", "rev-vdW-DF2 single point, with a search for lower electronic states (75 atoms): 37 s on 16 vCPUs (AMD EPYC).", "RPBE single point, with a search for lower electronic states (75 atoms): 41 s on 16 vCPUs (AMD EPYC).", "HSE06-D3(BJ) single point, with a search for lower electronic states (75 atoms): 17 s on one H100.", "ωB97M-V single point, with a search for lower electronic states (75 atoms): 51 s on one H100.", "rev-vdW-DF2 single points on 3 structures in the DFT code, with a search for lower electronic states (75 atoms): 117 s on 16 vCPUs (AMD EPYC).", "RPBE single points on 3 structures in the DFT code, with a search for lower electronic states (75 atoms): 124 s on 16 vCPUs (Intel Xeon).", "HSE06-D3(BJ) single points on 3 structures in the DFT code, with a search for lower electronic states (75 atoms): 38 s on one H200.", "ωB97M-V single points on 3 structures in the DFT code, with a search for lower electronic states (75 atoms): 122 s on one H200.", "r²SCAN+rVV10 force constants by finite differences in the DFT code, 4 runs (72 to 75 atoms): 236 to 758 s each on 16 vCPUs (AMD EPYC, Intel Xeon).", "r²SCAN+rVV10 force constants by finite differences in the DFT code (3 atoms): 48 s on 8 vCPUs (AMD EPYC).", "single points of a molecule or a capped cluster in HSE06-D3(BJ), ωB97M-V, r²SCAN+rVV10, in a triple-zeta basis, in the DFT code, 5 runs (3 to 17 atoms): 4 to 12 s each on 8 vCPUs (AMD EPYC).", "CCSD(T) of a molecule or a capped cluster in a triple-zeta basis, with MP2 in a quadruple-zeta one, in the DFT code, 3 runs (17 atoms): 46 to 139 s each on 16 vCPUs (AMD EPYC, Intel Xeon).", "CCSD(T) of a molecule or a capped cluster in a triple-zeta basis, with MP2 in a quadruple-zeta one, in the DFT code, 2 runs (3 to 14 atoms): 7 to 47 s each on 8 vCPUs (AMD EPYC)."]}